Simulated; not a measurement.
{"formula": "Rb3Np(PO4)2", "space_group": "C2/m", "property": "band gap", "method": {"name": "HSE06, without phonons or spin–orbit coupling", "program": "dft", "known_error": "We have no test on such magnets, and in our tests on four magnetic dioxides of actinides HSE06 missed the measured gap by 0.3 eV on average."}, "notes": ["Spin–orbit coupling, which is left out, splits a partly filled f shell, and may change this gap markedly.", "Coordinates of k are in the reciprocal axes of the conventional cell.", "The remaining notes are on the crystal's structure and ground state.", "A partly filled 5f shell has several states in r²SCAN, and a calculation can end in one that is up to 0.1 eV per atom above the lowest, with another gap and another ranking of the magnetic orders. An order of the 5f electrons can distort a crystal far more here than it really does: in our tests it strained a cubic one by 3.5%.", "The ground state's moments on neptunium are the spins alone, without the orbital moments that spin–orbit coupling brings. The real moments on neptunium, and their order, may be quite different, or they may vanish.", "r²SCAN puts the filled 5f levels of neptunium too high and the empty ones too low, so the real gap may be much wider than r²SCAN's, as it was by 1.5 to 2 eV in our tests of three dioxides.", "r²SCAN can choose the wrong magnetic order, or give one to a crystal that really has none."], "caution": "The crystal's structure or ground state is in some doubt; see the notes after the results.", "values": {"band_gap_eV": 3.26, "gap_type": "direct", "valence_top_at": "Γ", "conduction_bottom_at": "Γ", "least_direct_gap_eV": 3.26, "band_gap_with_spin_orbit_eV": null}, "structure": {"cell": {"a": 9.962, "b": 5.789, "c": 8.259, "beta": 91.05}, "sites": [["Rb", "2a", 0, 0, 0], ["Rb", "4i", 0.3138, 0, 0.2352], ["Np", "2c", 0, 0, 0.5], ["P", "4i", 0.3448, 0, 0.7262], ["O", "4i", 0.2213, 0, 0.6089], ["O", "4i", 0.2991, 0, 0.9005], ["O", "8j", 0.0683, 0.282, 0.3078]], "relaxed_in": "r²SCAN", "starting_structure": "a calculated one from the Alexandria database"}, "ground_state": {"method": "r²SCAN", "program": "dft", "energy_above_hull_meV_per_atom": 0, "band_gap_eV": 1.72, "band_gap_with_spin_orbit_eV": 1.49, "magnetic_order": "ferromagnetic", "kind_of_order_is_decided_in_this_method": false}, "notes_on_the_results": {"notes": ["Both edges belong to the majority spin.", "The valence bands are as high at the zone-boundary point k = (0.5, 0.5, −0.5), to within 0.01 eV.", "HSE06 with spin–orbit coupling isn't set up here for magnets. The change that the coupling makes in r²SCAN would leave a gap of 3.03 eV, but what it does to this partly filled shell there needn't hold in HSE06.", "The remaining notes are on the crystal's structure and ground state.", "The crystal's relaxation began in space group P-3m1 with 14 atoms in the primitive cell, and didn't keep that symmetry.", "The magnetic order is undecided, since the lowest states are too close to rank with confidence.", "A run with spin–orbit coupling can settle in several states, so it was started both afresh and from the saved density of a run without the coupling. The two ended 1 meV per Np atom apart, which is too close to rank. The values with the coupling are those of the start from the density, and the fresh start had a gap of 1.69 eV. These starts can't rule out a still lower state. Each run that read the density was on the DFT code, and its time includes a repeat of the run that saved it."]}, "run_times": {"this_property": ["HSE06 single point with band energies, 2 runs (14 atoms, 36 k-points, bands at 3 k-points, spin-polarised): 4.3 to 6.7 min each on 16 vCPUs (Intel Xeon).", "PBEsol+U single point, 2 runs (14 atoms, 16 k-points, spin-polarised): 13 to 93 s each on 4 vCPUs (Intel Xeon).", "PBEsol+U search for the lowest filling of the orbitals (14 atoms, 16 k-points, spin-polarised, light settings): 2.2 min on 4 vCPUs (Intel Xeon).", "Together these used 3.2 vCPU-hours."]}}